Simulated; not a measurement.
{"formula": "CuMn4AlSe8", "space_group": "F-43m", "property": "Raman spectrum", "method": {"name": "harmonic modes at Γ, from force constants by displacements in r²SCAN", "program": "The DFT code, with our own scripts for the modes and their symmetries", "known_error": "In our tests on 8 metals, half of 23 measured Raman lines were met within 2.1%, but three were 13 to 15% off."}, "notes": ["Only a few kinds of bond are examined in naming a mode's motion, so it may also stretch others.", "The lines' areas aren't calculated.", "Scattering by magnons is left out.", "The k-points can move a metal's low modes far: in our tests a denser mesh raised one by half in one metal, and made a large imaginary one real in another.", "The remaining notes are on the crystal's structure and ground state.", "Without a U, r²SCAN can turn an insulating sulfide or selenide with moments into a metal, as r²SCAN did GaV₄S₈ in our tests, though most such metals had no gap in HSE06 either.", "r²SCAN can give a metal moments that are too large, or that the real one lacks, and can choose the wrong order."], "caution": "Some of these results are doubtful; see the notes after them.", "structure": {"cell": {"a": 10.606}, "sites": [["Cu", "4a", 0, 0, 0], ["Mn", "16e", 0.6289, 0.6289, 0.6289], ["Al", "4c", 0.25, 0.25, 0.25], ["Se", "16e", 0.3814, 0.3814, 0.3814], ["Se", "16e", 0.8701, 0.8701, 0.8701]], "relaxed_in": "r²SCAN", "starting_structure": "a calculated one, made by putting other elements into a structure from the Materials Project or the Crystallography Open Database and relaxing it with the learned potential PET-OMat"}, "values": {"lines_allowed_by_symmetry": 13, "strongest_line_cm-1": null, "strongest_line_percent_of_area": null, "strongest_line_efficiency_1e-9_per_cm_per_sr": null, "total_efficiency_1e-9_per_cm_per_sr": null, "lines": [{"frequency_cm-1": 76, "symmetry": "T2", "kinetic_energy_and_motion": "Se 50%, Cu 31%, Mn 19%"}, {"frequency_cm-1": 91, "symmetry": "T2", "kinetic_energy_and_motion": "Se 81%"}, {"frequency_cm-1": 99, "symmetry": "E", "kinetic_energy_and_motion": "Se 60%, Mn 40%"}, {"frequency_cm-1": 115, "symmetry": "E", "kinetic_energy_and_motion": "Se 90%"}, {"frequency_cm-1": 146, "symmetry": "T2", "kinetic_energy_and_motion": "Se 75%, Cu 19%"}, {"frequency_cm-1": 182, "symmetry": "T2", "kinetic_energy_and_motion": "Se 48%, Cu 36%, Mn 15%; stretches Cu–Se"}, {"frequency_cm-1": 186, "symmetry": "A1", "kinetic_energy_and_motion": "Se 60%, Mn 40%"}, {"frequency_cm-1": 195, "symmetry": "E", "kinetic_energy_and_motion": "Se 50%, Mn 50%"}, {"frequency_cm-1": 209, "symmetry": "T2", "kinetic_energy_and_motion": "Mn 69%, Se 29%"}, {"frequency_cm-1": 216, "symmetry": "A1", "kinetic_energy_and_motion": "Se 100%"}, {"frequency_cm-1": 240, "symmetry": "T2", "kinetic_energy_and_motion": "Mn 64%, Se 35%"}, {"frequency_cm-1": 253, "symmetry": "A1", "kinetic_energy_and_motion": "Mn 59%, Se 41%"}, {"frequency_cm-1": 318, "symmetry": "T2", "kinetic_energy_and_motion": "Al 83%, Se 15%; stretches Al–Se"}], "optical_modes_by_where_symmetry_allows_them": {"Raman": "3A1 + 3E", "Raman and infrared": "7T2", "neither Raman nor infrared": "3T1"}}, "ground_state": {"method": "r²SCAN", "program": "dft", "energy_above_hull_meV_per_atom": 24, "magnetic_order": "ferromagnetic"}, "notes_on_the_results": {"notes": ["In r²SCAN the crystal has no gap, so any laser would be in resonance.", "A separate calculation of its harmonic spectrum, by frozen waves, found no imaginary mode at its own wavevectors.", "The remaining notes are on the crystal's structure and ground state.", "The Mn ions lie on a symmetry axis and, by a rough count from the net moment, may have their d level partly filled, and no run started from a Jahn–Teller distortion that alternates from ion to ion. So r²SCAN could have missed a gap that needs such a distortion, or an order of the orbitals or charges."]}, "run_times": {"this_property": ["r²SCAN finite-difference Γ-point phonons with their ground state (14 atoms, 7×7×7 k-mesh, spin-polarised): 18 min on 16 vCPUs (Intel Xeon)."]}}